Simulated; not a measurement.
{"formula": "La3PdGe3", "space_group": "Imm2", "property": "plasma frequency and Fermi velocity", "method": {"name": "r²SCAN", "program": "The DFT code and BoltzTraP2 26.3.1", "known_error": "In our tests on 28 metals, its plasma frequencies missed the measured ones by 13% in the median and were mostly too high, most of all in the magnets Fe and FeSn, at 1.7 and 2.6 times the measured."}, "notes": ["BoltzTraP2 interpolated the bands from 288 irreducible k-points. The sums over the Fermi surface are at 300 K, without spin–orbit coupling. The plasma frequency is Drude's, unscreened. All electrons are taken to have one mean free path λ, which isn't calculated. Correlations that make electrons heavier are left out.", "These are the figures of the magnetic order that is given, and can change much with that order."], "structure": {"cell": {"a": 4.277, "b": 4.396, "c": 19.028}, "sites": [["La", "2a", 0, 0, 0], ["La", "2a", 0, 0, 0.3666], ["La", "2b", 0, 0.5, 0.6815], ["Pd", "2b", 0, 0.5, 0.1165], ["Ge", "2a", 0, 0, 0.5412], ["Ge", "2a", 0, 0, 0.8268], ["Ge", "2b", 0, 0.5, 0.2446]], "relaxed_in": "r²SCAN", "starting_structure": "a calculated one from the Alexandria database"}, "values": {"plasma_frequency_eV": 1.84, "rms_fermi_velocity_1e5_m_per_s": 2.86, "resistivity_times_mean_free_path_1e-16_ohm_m2": 43.3, "lowest_plasma_frequency_eV": 0.59, "highest_plasma_frequency_eV": 2.67, "resistivity_times_mean_free_path_along_best_axis_1e-16_ohm_m2": 21.3, "resistivity_times_mean_free_path_along_worst_axis_1e-16_ohm_m2": 368}, "ground_state": {"method": "r²SCAN", "program": "dft", "energy_above_hull_meV_per_atom": 42, "magnetic_order": "antiferromagnetic"}, "notes_on_the_results": {"notes": ["The plasma frequency is 2.67 eV along a, 1.65 along b and 0.59 along c, with a root mean square of 1.84. On their own k-mesh, these sums have 0.41 states per eV and atom at the Fermi level.", "The resistivity times λ is 21.3 × 10⁻¹⁶ Ω m² along a, 51.3 along b and 368 along c, with a harmonic mean of 43.3.", "The remaining notes are on the crystal's structure and ground state.", "Each spin is spread over several atoms or lies between them. The spin density's absolute value adds up to 0.91 μB per formula unit, and the moments within atomic spheres, without their signs, to 0.29. The state that counts as parallel spins has a net moment of 0.78 μB per formula unit. DFT often gives a metal weak moments that the real one lacks, so this one's may not be real."]}, "run_times": {"this_property": ["r²SCAN single point with band energies, 2 runs (14 atoms, 256 k-points, spin-polarised): 5.3 min (bands at 55 k-points) and 23 min (bands at 126 k-points) on 4 vCPUs (Intel Xeon).", "r²SCAN single point with band energies, 3 runs (14 atoms, 256 k-points, spin-polarised): from 3.9 min to 7.6 min (both of those: bands at 320 k-points) on 16 vCPUs (Intel Xeon), summing to 17 min.", "BoltzTraP2, band interpolation and Boltzmann transport, 3 runs (14 atoms, 18 bands): from 4 s (55 irreducible k-points) to 5 s (288 irreducible k-points) on 4 vCPUs (AMD EPYC), summing to 13 s.", "Together these used 6.4 vCPU-hours."]}}